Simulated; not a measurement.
{"formula": "(NH4)2SiF6", "space_group": "P6_3mc", "property": "band gap", "method": {"name": "HSE06, without phonons or spin–orbit coupling, but for the values that name the coupling", "program": "dft", "known_error": "In our tests on crystals of molecules or rare-gas atoms, HSE06's gap was 2 to 4.6 eV narrower than our G₀W₀'s and 3.8 narrower than one measured band gap, though 0.3 above one edge of absorption."}, "structure": {"cell": {"a": 5.723, "c": 9.148}, "sites": [["N", "2a", 0, 0, 0], ["N", "2b", "1/3", "2/3", 0.2238], ["H", "2a", 0, 0, 0.3884], ["H", "2b", "1/3", "2/3", 0.3352], ["H", "6c", 0.0974, 0.9026, 0.5366], ["H", "6c", 0.4302, 0.5698, 0.1862], ["Si", "2b", "1/3", "2/3", 0.8499], ["F", "6c", 0.1931, 0.8069, 0.7424], ["F", "6c", 0.4734, 0.5266, 0.9563]], "relaxed_in": "r²SCAN+rVV10", "starting_structure": "a measured one from the Crystallography Open Database"}, "values": {"band_gap_eV": 9.42, "gap_type": "direct", "valence_top_at": "Γ", "conduction_bottom_at": "Γ", "least_direct_gap_eV": 9.42, "band_gap_with_spin_orbit_eV": 9.41}, "ground_state": {"method": "r²SCAN+rVV10", "program": "dft", "energy_above_hull_meV_per_atom": 0, "band_gap_eV": 7.83, "magnetic_order": "none"}, "notes_on_the_results": {"notes": ["The gap with spin–orbit coupling is HSE06's, less the 0.01 eV that the coupling takes from the gap in r²SCAN on this structure.", "The remaining notes are on the crystal's structure and ground state.", "Its volume ends 10% smaller than in the measured structure from which it began. The calculation leaves out thermal and zero-point expansion."]}, "run_times": {"this_property": ["HSE06 single point with band energies (34 atoms, 32 k-points, bands at 2 k-points): 23 s on 16 vCPUs (AMD EPYC).", "r²SCAN single point, 2 runs (34 atoms): 13 s (48 k-points) and 23 s (196 k-points) on 4 vCPUs (AMD EPYC).", "r²SCAN single point with band energies (34 atoms, 48 k-points, bands at 48 k-points): 11 s on 16 vCPUs (AMD EPYC).", "r²SCAN single point with band energies (34 atoms, 48 k-points, bands at 3 k-points): 14 s on 4 vCPUs (AMD EPYC).", "r²SCAN+SOC single point with band energies (34 atoms, 48 k-points, with a search for the band edges over many further k-points): 35 s on 16 vCPUs (AMD EPYC).", "Together these used 22 vCPU-minutes.", "Of these, the runs added for a study of the band edges with spin–orbit coupling (methods run: r²SCAN, r²SCAN+SOC) used 16 vCPU-minutes.", "A calculation may also rest on runs that weren't added for it."]}}